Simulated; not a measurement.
{"formula": "Y3Al5O12", "space_group": "Ia-3d", "property": "a dopant's or impurity's charge states, levels and formation energy", "of": {"defect": "Pb on Y's site"}, "series": ["Guests on Y's site in Y3Al5O12 (Ia-3d)", "Pb on Y's site in different crystals"], "results": {"r²SCAN": {"method": {"name": "r²SCAN supercell at one k-point, searched from several starting structures in PBEsol, corrected for its size, and set against HSE06's band edges, with the energies of the states that are stable or nearly so from a larger supercell of 160 atoms", "program": "VASP 6.6.1 for the supercells and the alignment of the band edges, and our DFT code for the host's permittivities, gap in HSE06 and competing phases, with our own scripts for the search, the relaxations and the size correction", "known_error": "As it's run here, 16 levels of single donors were 0.12 eV from measured ones on average, or 39% of their mean depth. It gave no value for 4 more, which may be the harder ones. The tests of the method as it's run here weren't blind: the calculation, and our rules for which values count, were refined after results on those cases had been seen, though nothing was fitted to them. With earlier builds and no larger supercell, a blind test missed our pass mark on 20 donors, whose depths were 0.15 eV from measured ones on average (75% of the mean depth). Localised holes have come out as much as 0.8 eV too deep, which for Zn in Ga₂O₃ was 108% of the measured depth. Formation energies were checked only for 8 interstitial 3d metals in Si, and were 0.43 eV (16%) from measured ones on average, and mostly too low.", "formation_energies": "They are VASP's, all shifted by under 0.01 eV, which is our DFT code's difference from it on single points at a charge of −1, each with its own elements. That is because VASP's PAW files here are lighter."}, "values": {"host_band_gap_in_HSE06_eV": 6.25, "stable_charges": [1, 0, -1], "transition_levels": [{"charges": "+1/0", "above_valence_band_eV": null, "below_conduction_band_eV": null}, {"charges": "0/-1", "rests_on": "the carrier's orbital in the distorted cell without it, which avoids self-interaction", "above_valence_band_eV": 2.87, "below_conduction_band_eV": 3.39, "kind": "hole localised at the defect"}], "formation_energy_with_fermi_level_at_valence_band_top_eV": {"+1": -1.4, "0": 1.19, "-1": 4.06}, "formation_energy_with_fermi_level_in_mid_gap_eV": 0.93, "growth_for_these_energies": {"favours_the_defect": "most", "chemical_potentials_from_elements_at_0_K_eV": {"Pb": -1.39, "Y": -8.43}, "in_equilibrium_with": ["O₂ gas at 1000 K and 1 bar", "solid PbO from the Materials Project", "solid Al₂O₃ from the Materials Project"]}, "unpaired_electrons": {"+1": 0, "0": 1, "-1": 0}}, "bader_charges": {"method": "Bader's partition of r²SCAN's density in our DFT code, on VASP's structures and spins, in units of e. They are usually much smaller than formal charges.", "by_the_cell's_charge": {"+1": {"guest": 2.14, "atom_that_it_replaces": 2.25, "nearest_neighbours": [{"element": "O", "count": 8, "mean_charge": -1.53, "in_the_perfect_crystal": -1.64}]}, "−1": {"guest": 1.37, "atom_that_it_replaces": 2.25, "nearest_neighbours": [{"element": "Al", "count": 2, "mean_charge": 2.56, "in_the_perfect_crystal": 2.57}, {"element": "O", "count": 8, "mean_charge": -1.63, "in_the_perfect_crystal": -1.64}]}}}, "second_code": {"method": "Our DFT code repeated the stable states in r²SCAN as single points on VASP's structures and spins, with its own PAW files and its own energies of the elements. It then searched each for a lower electronic state, with the spin free and the atoms held. The structures, the band edges, any change in a larger supercell and any hydrogen-like estimate are taken from the first calculation, so those aren't checked. For a localised carrier only the closed shell at its structure was repeated, since its energy is taken from that.", "levels_above_valence_band": {"(0/−1)": {"VASP_eV": 2.87, "dft_eV": 2.88, "difference_as_percent_of_the_gap": 0.3}}, "formation_energy_from_the_elements_in_mid_gap": {"VASP_eV": 7.97, "dft_eV": 7.97, "difference_as_percent": 0.0}, "search_by_charge": {"+1": "It found no state more than 0.05 eV lower.", "−1": "It found no state more than 0.05 eV lower."}}}, "HSE06": {"method": {"name": "HSE06 supercell at one k-point, with the atoms relaxed from where r²SCAN left them after a search in PBEsol, and corrected for its size, with r²SCAN's changes of energy in a larger supercell of 160 atoms", "program": "Our DFT code, after the semilocal runs in VASP 6.6.1, with our own scripts for the search, the relaxations and the size correction", "known_error": "As it's run here, 19 levels of single donors were 0.10 eV from measured ones on average, or 32% of their mean depth. It gave no value for 1 more, which may be the harder ones. The tests of the method as it's run here weren't blind: the calculation, and our rules for which values count, were refined after results on those cases had been seen, though nothing was fitted to them. With an earlier build of VASP, no larger supercell and the atoms held, a blind test missed our pass mark on 20 donors, whose depths were 0.13 eV from measured ones on average (59% of the mean depth). It usually binds a localised hole less deeply than the study in r²SCAN does."}, "values": {"host_band_gap_eV": 6.28, "stable_charges": [1, 0, -1], "transition_levels": [{"charges": "+1/0", "above_valence_band_eV": 2.63, "below_conduction_band_eV": 3.65}, {"charges": "0/-1", "above_valence_band_eV": 2.68, "below_conduction_band_eV": 3.61}], "capture_of_a_carrier": {"charge_before": 0, "captures": "electron", "zero_phonon_line_eV": 3.61, "relaxation_energy_eV": 1.11, "mean_phonon_energy_meV": 70, "huang_rhys_factor": 15.8, "classical_barrier_to_nonradiative_capture_eV": 1.41, "emission_peak_if_radiative_eV": 2.5, "emission_width_at_300_K_eV": 0.7}}}, "DD-RSH-CAM": {"method": {"name": "DD-RSH-CAM supercell at one k-point, with the atoms relaxed from where r²SCAN left them after a search in PBEsol, and corrected for its size, with r²SCAN's changes of energy in a larger supercell of 160 atoms", "program": "Our DFT code, after the semilocal runs in VASP 6.6.1, with our own scripts for the search, the relaxations and the size correction", "known_error": "As it's run here, 20 levels of single donors were 0.15 eV from measured ones on average, or 50% of their mean depth, and mostly too deep. The tests of the method as it's run here weren't blind: the calculation, and our rules for which values count, were refined after results on those cases had been seen, though nothing was fitted to them. With an earlier build of VASP, no larger supercell and the atoms held, a blind test missed our pass mark on 17 donors, whose depths were 0.19 eV from measured ones on average (79% of the mean depth). Localised holes have come out over 1 eV too deep, which for Li in MgO is over 150% of the measured depth."}, "values": {"host_band_gap_eV": 8.08, "stable_charges": [1, -1], "further_charges_may_be_stable": true, "transition_levels": [{"charges": "+1/-1", "above_valence_band_eV": 3.82, "below_conduction_band_eV": 4.26}]}}}, "agreement": "The functionals r²SCAN, HSE06 and DD-RSH-CAM agree that this defect can turn positive (a donor level) or negative (an acceptor level), but not on its charges: in r²SCAN and HSE06 it is stable at a charge of +1, 0 and −1; in DD-RSH-CAM at +1 and −1. A level counts here however deep it is, and needn't dope the crystal. Further charges may be stable in DD-RSH-CAM. The one level that can be compared is (0/−1): r²SCAN and HSE06 put it 46% and 43% of the way up their gaps, and differ by 3% of the gap. Levels that aren't settled in r²SCAN are left out of this comparison, and may differ more. These results aren't independent: the hybrids start from r²SCAN's structures and spins, or from each other's, and try no other charge, and r²SCAN takes HSE06's band edges.", "formation_energy_from_the_elements_in_mid_gap": {"about": "The guest comes from its element at 0 K, and any atom that it replaces returns to its own, so no compound limits their chemical potentials. The Fermi level is in the middle of HSE06's gap, and each method has its own lowest charge there. The elements have r²SCAN's structures and magnetic orders in each method, but for weak moments and moves worth under 0.05 eV, and any change that r²SCAN found in a larger supercell is added in each. Unless it's noted otherwise, the r²SCAN and rev-vdW-DF2 values are VASP's, shifted by our DFT code's difference from it on single points in r²SCAN. The HSE06 value comes from the same code and supercells as its levels, with no dispersion forces. The rev-vdW-DF2 value comes from single points in VASP on r²SCAN's structures and spins, at each charge within 0.5 eV of the lowest in r²SCAN. HSE06's and rev-vdW-DF2's formation energies haven't been checked against measurements. HSE06's value rests on elemental Y, and a hybrid is poorly suited to a metal with partly filled d bands.", "r²SCAN": {"program": "VASP, shifted towards our DFT code", "charge": -1, "energy_eV": 7.97}, "HSE06": {"program": "our DFT code", "charge": -1, "energy_eV": 8.1, "by_charge_with_fermi_level_at_valence_band_top_eV": {"+1": 5.94, "0": 8.57, "−1": 11.25}}, "rev-vdW-DF2": {"program": "VASP, shifted towards our DFT code", "charge": -1, "energy_eV": 7.62}, "agreement": {"on_the_sign": "they agree", "spread_eV": 0.48, "spread_as_percent_of_the_mean_size": 6}}, "explaining_quantities": {"about": "These are for the first supercell, and the charges that came out stable, except those whose energy is only an estimate. Each functional relaxes from the last one's structure, and stops once it's predicted to gain under 8 meV more (16 in r²SCAN, after its first step), so distances may be a few hundredths of an Å off its own minimum, or still the last one's. One k-point can split bonds that should be equal, by as much as 6% for a soft centre in a narrow gap, and so a splitting of that size doesn't show a real distortion. A guest's move off its site may be false too. Orbitals are Kohn–Sham ones at the supercell's one k-point, which misses the band edges, and count from that functional's own valence-band top with no correction for the cell's charge, so they aren't transition levels. The nearest atoms needn't all be bonded.", "host_band_edges_on_r²SCAN's_structure_with_the_mean_potentials_aligned": {"r²SCAN": {"valence_band_top_eV": 0.0, "conduction_band_bottom_eV": 5.12}, "HSE06": {"valence_band_top_eV": -0.83, "conduction_band_bottom_eV": 5.42}}, "host_static_permittivity_in_r²SCAN_principal_values": [11.2, 11.2, 11.2], "r²SCAN": {"moments_and_shares": "within VASP's atomic spheres", "nearest_atoms_of_the_replaced_atom_Å": {"O": [2.31, 2.31, 2.31, 2.31, 2.44, 2.44, 2.44, 2.44]}, "by_charge": {"+1": {"nearest_atoms_Å": {"O": [2.24, 2.25, 2.25, 2.25, 2.43, 2.43, 2.43, 2.44]}, "guest_off_its_site_Å": 0.01, "largest_move_of_a_host_atom_Å": 0.07, "the_cell's_moment_μB": 0, "highest_filled_orbital": {"eV": -0.14, "percent_on_the_guest": 0}, "lowest_empty_orbital": {"eV": 2.35, "percent_on_the_guest": 39}}, "0": {"nearest_atoms_Å": {"O": [2.36, 2.36, 2.36, 2.37, 2.51, 2.52, 2.52, 2.52]}, "guest_off_its_site_Å": 0.0, "largest_move_of_a_host_atom_Å": 0.08, "percent_of_the_trapped_carrier_on_the_guest": 39}, "-1": {"no_atom_moved_in_this_functional": true, "nearest_atoms_Å": {"O": [2.48, 2.48, 2.49, 2.48, 2.58, 2.58, 2.58, 2.59], "Al": [3.01, 3.01]}, "guest_off_its_site_Å": 0.0, "largest_move_of_a_host_atom_Å": 0.17, "the_cell's_moment_μB": 0, "highest_filled_orbital": {"eV": 1.67, "percent_on_the_guest": 32}, "lowest_empty_orbital": {"eV": 5.41, "percent_on_the_guest": 0}}}}, "HSE06": {"moments_and_shares": "Hirshfeld's and Voronoi's, in our DFT code", "nearest_atoms_of_the_replaced_atom_Å": {"O": [2.3, 2.3, 2.31, 2.31, 2.44, 2.44, 2.44, 2.44]}, "by_charge": {"+1": {"nearest_atoms_Å": {"O": [2.22, 2.22, 2.22, 2.22, 2.42, 2.43, 2.43, 2.43]}, "guest_off_its_site_Å": 0.0, "largest_move_of_a_host_atom_Å": 0.09, "the_cell's_moment_μB": 0, "highest_filled_orbital": {"eV": -0.15, "percent_on_the_guest": 0}, "lowest_empty_orbital": {"eV": 3.65, "percent_on_the_guest": 33}}, "0": {"nearest_atoms_Å": {"O": [2.35, 2.35, 2.35, 2.35, 2.51, 2.51, 2.51, 2.51]}, "guest_off_its_site_Å": 0.0, "largest_move_of_a_host_atom_Å": 0.07, "the_cell's_moment_μB": 1, "moment_on_the_guest_μB": 0.3, "highest_filled_orbital": {"eV": 2.04, "percent_on_the_guest": 30}, "lowest_empty_orbital": {"eV": 3.27, "percent_on_the_guest": 32}}, "-1": {"no_atom_moved_in_this_functional": true, "nearest_atoms_Å": {"O": [2.47, 2.47, 2.48, 2.48, 2.58, 2.58, 2.58, 2.59], "Al": [3.01, 3.01]}, "guest_off_its_site_Å": 0.0, "largest_move_of_a_host_atom_Å": 0.17, "the_cell's_moment_μB": 0, "highest_filled_orbital": {"eV": 1.99, "percent_on_the_guest": 29}, "lowest_empty_orbital": {"eV": 6.6, "percent_on_the_guest": 0}}}}, "DD-RSH-CAM": {"moments_and_shares": "Hirshfeld's and Voronoi's, in our DFT code", "nearest_atoms_of_the_replaced_atom_Å": {"O": [2.3, 2.3, 2.3, 2.3, 2.46, 2.46, 2.46, 2.46]}, "by_charge": {"+1": {"nearest_atoms_Å": {"O": [2.19, 2.19, 2.2, 2.19, 2.44, 2.44, 2.44, 2.45]}, "guest_off_its_site_Å": 0.0, "largest_move_of_a_host_atom_Å": 0.11, "the_cell's_moment_μB": 0, "highest_filled_orbital": {"eV": -0.14, "percent_on_the_guest": 0}, "lowest_empty_orbital": {"eV": 5.56, "percent_on_the_guest": 35}}, "-1": {"nearest_atoms_Å": {"O": [2.47, 2.47, 2.47, 2.47, 2.6, 2.6, 2.6, 2.6], "Al": [3.03, 3.03]}, "guest_off_its_site_Å": 0.0, "largest_move_of_a_host_atom_Å": 0.17, "the_cell's_moment_μB": 0, "highest_filled_orbital": {"eV": 2.42, "percent_on_the_guest": 32}, "lowest_empty_orbital": {"eV": 8.42, "percent_on_the_guest": 1}}}}}, "structure": {"host": {"relaxed_in": "r²SCAN", "relaxed_by": "our DFT code", "cell": {"a": 12.01}, "sites": [["Y", "24c", 0.125, 0, 0.25], ["Al", "16a", 0, 0, 0], ["Al", "24d", 0.375, 0, 0.25], ["O", "96h", 0.0307, 0.0504, 0.649]], "starting_structure": "a measured one from the Crystallography Open Database"}, "defect_in_r²SCAN": {"supercell_vectors_Å": [[6.005, 6.005, -6.005], [6.005, 6.005, 6.005], [6.005, -6.005, -6.005]], "the_16_nearest_atoms_from_the_guest_by_charge_Å": {"+1": [["O", 1.81, -1.18, 0.6], ["O", -1.81, -0.59, 1.19], ["O", 1.81, 1.19, -0.6], ["O", -1.81, 0.61, -1.19], ["O", 0.28, 0.39, 2.38], ["O", -0.29, -2.38, -0.38], ["O", 0.28, -0.37, -2.39], ["O", -0.29, 2.39, 0.38], ["Al", 3.0, 0.01, 0.0], ["Al", -3.0, 0.01, 0.0], ["Al", 1.5, -3.02, -0.01], ["Al", -1.5, 0.01, 3.02], ["Al", -1.5, 0.0, -3.03], ["Al", 1.49, 3.03, 0.0], ["Al", -1.52, -2.99, -1.51], ["Al", 1.51, -1.5, -3.0]], "0": [["O", 1.91, 1.24, -0.62], ["O", -1.91, 0.62, -1.24], ["O", 1.91, -1.24, 0.63], ["O", -1.91, -0.63, 1.24], ["O", 0.28, -0.38, -2.47], ["O", -0.28, -2.47, -0.37], ["O", -0.28, 2.47, 0.38], ["O", 0.28, 0.38, 2.48], ["Al", 3.01, 0.0, 0.0], ["Al", -3.01, 0.0, 0.0], ["Al", -1.51, 0.0, -3.02], ["Al", 1.5, -3.02, 0.0], ["Al", 1.5, 3.02, 0.01], ["Al", -1.51, 0.0, 3.02], ["Y", 1.49, 1.5, -3.01], ["Y", -1.49, 3.01, -1.5]], "-1": [["O", -2.01, 0.66, -1.29], ["O", 2.01, 1.29, -0.66], ["O", -2.02, -0.66, 1.29], ["O", 2.02, -1.29, 0.66], ["O", -0.27, -2.54, -0.37], ["O", -0.27, 2.54, 0.38], ["O", 0.27, -0.37, -2.54], ["O", 0.27, 0.37, 2.55], ["Al", -3.01, 0.0, 0.0], ["Al", 3.01, 0.0, 0.0], ["Al", 1.52, 3.01, 0.0], ["Al", -1.52, 0.01, -3.01], ["Al", 1.52, -3.02, 0.01], ["Al", -1.51, -0.01, 3.02], ["Y", -1.5, 2.99, -1.49], ["Y", 1.5, 1.49, -2.99]]}}}, "notes": {"on all the methods": ["Charges from +1 to −1 were calculated, in a supercell of 80 atoms whose images lie 10.4 Å apart. There, at one mean-value k-point, away from Γ, VASP relaxed 24 defect structures with PBEsol, and then, with r²SCAN, the best at each charge that the defect held. A relaxation stops, often at its first step in the second functional, once it is predicted to gain under 4 meV more in the first or 8 meV in the second (16 after its first step), and that gain is counted. One that runs out of steps may have up to 50 meV left. The size correction (after Kumagai and Oba) uses a static permittivity of 11.2. Of the structures in PBEsol, 12 began from random distortions, at charges of +1, 0 and −1. Where PBEsol left other forms near the best there, the lowest few were relaxed in r²SCAN too. That stage found no clearly lower state that is counted.", "Spin–orbit coupling is left out, and could move a level in the 6p shell of Pb by half an eV or more, though hardly one in its 6s shell.", "Only the nearest neighbours are listed, so longer bonds may be left out.", "Every value leaves out spin–orbit coupling, which in r²SCAN hardly changes the host's gap.", "The host was relaxed with its symmetry kept. On a coarser k-mesh that both codes took, VASP's gap with the supercell's PAW files differs from our DFT code's in HSE06 by +0.012 eV (+0.2%).", "DD-RSH-CAM's share of exact exchange comes from the electronic permittivity in r²SCAN, and wasn't made self-consistent. Fitted to the screening in the random-phase approximation on r²SCAN's bands, its inverse range is 1.45 Å⁻¹.", "The search can still miss a lower structure. In 91 settled defects of a random sample, twelve further random starting structures at each charge that they held lowered the least energy at some Fermi level by over 0.1 eV in 11, in r²SCAN's first supercell. The median of those falls was 0.4 eV (17% of the gap), and the largest 1.9 eV. Counting unstable charges too, 27 of 424 states fell by over 0.1 eV. This record's values include no such further random structures.", "To scale any error here, 0.1 eV is 1.6% of this crystal's gap in HSE06. The tests and other runs of ours that the methods' notes cite mostly used earlier builds of the programs."], "on r²SCAN": ["Aligned by the mean electrostatic potential, HSE06's valence-band top lies 0.83 eV below r²SCAN's, and its conduction-band bottom 0.31 eV above r²SCAN's, whose gap is 5.12 eV with the supercell's settings. Unless it is said below, a deep level stays put while those edges move, so its depth changes by that edge's shift.", "With r²SCAN, VASP also relaxed the states that are stable or nearly so in a larger supercell, of 160 atoms whose images lie 12.0 Å apart, and corrected them likewise. That changed their energies by −0.01 eV at +1, 0.00 eV at 0, +0.01 eV at 0 with the hole trapped and −0.05 eV at −1. The results include those changes, while the structures and the relaxation that follows a capture are the first cell's. Any other charge takes the change of the nearest one that was repeated without a trapped carrier. Counting from the valence-band top, the first cell alone gave (+1/0) unsettled at 2.57 eV; (0/−1) at 2.92 eV.", "The level (+1/0) isn't settled, since if the localised hole comes out too deep, it comes out too near the valence band. The crossing (+1/−1) doesn't depend on that, and lies 2.73 eV above the valence-band top. At the level (0/−1) the hole is localised on a single Pb (one with 8 O neighbours). Its energy is taken from the orbital that it empties, in the distorted cell with that orbital filled, since r²SCAN would spread it out, and moves with the valence-band top from r²SCAN to HSE06.", "At a charge of +1, it has 8 O at 2.24 to 2.44 Å, where Y had 8 O at 2.31 to 2.44 Å. At a charge of −1, it has 8 O at 2.48 to 2.59 Å and 2 Al at 3.01 Å, where Y had 8 O at 2.31 to 2.44 Å and 2 Al at 3.00 Å. At a charge of 0 the defect has the localised hole. 39% of its orbital is on one Pb, with 37% in all on four O nearby. The Pb's 8 bonds to O, of 2.48 to 2.59 Å, shorten by between 0.06 and 0.12 Å.", "The following capture's numbers are only for information, and aren't settled, since the carrier is loosely trapped, and in an earlier test in GaN such a one's emission came out 0.8 eV too low, or 23% of its gap. At a charge of 0 the defect can capture an electron from the conduction-band bottom, which frees 3.39 eV. The atoms then move, by 1.3 amu^½ Å in mass-weighted distance, and give 1.02 eV to phonons, so the emission peaks at 2.36 eV. Of that relaxation, 0.41 eV is the correction for the cell's size, mostly for the ions' polarisation beyond it. The motion and its forces are only those within the cell. By the forces that set off that motion, the phonons' mean energy is 70 meV, and so the Huang–Rhys factor is 15. That makes the band 0.63 eV wide at half its height in the cold, and 0.67 eV at 300 K. The two states' parabolas cross 1.4 eV up, which is the classical barrier to capture without light. Any error in HSE06's gap passes into these energies.", "By this method a hole also traps itself in the perfect crystal, by 0.66 eV, so no more than the rest of its depth binds it to the defect.", "These numbers aren't settled, and are only for information. Counted from the valence-band top, the runs put the level (+1/0) at 2.59 eV.", "O₂ is taken as no richer than at 1000 K and 1 bar, and all else is at 0 K. With the Fermi level less than 1.40 eV above the valence-band top, or less than 2.19 eV below the conduction-band bottom, its energy is below zero, so it would form until it had pushed the Fermi level back.", "In GaN, two holes that spread as far over their neighbours as this one still came out about 0.2 eV too deep, or 6% of its gap, in the larger supercell. The charge 0 is stable by only 0.14 eV, which is within this method's error, so it may not be stable at all. HSE06 often makes so wide a gap too narrow, by a few tenths of an eV or, in the widest, by over 2 eV, so levels may lie further from one edge or both than is given, and one just inside the true gap may be missed. The edges' error also passes into the formation energies of charged states, and of those with a shallow or localised carrier.", "The chemical potentials rest on energies at 0 K in r²SCAN, by our DFT code, of the elements, the host and any competing phases, each relaxed within its symmetry and searched for lower magnetic states in small cells. Those phases were picked from lists of known and predicted crystals by earlier calculations and learned potentials' estimates, so one may have been missed. Unmeasured cells that seem to be only the host with a little of the guest weren't counted."], "on HSE06": ["Our DFT code then relaxed the perfect cell and four of the defect's structures in HSE06, on the same lattice. The perfect cell's atoms moved by up to 0.01 Å, which gained 0.02 eV, and the defect's structures were given the same moves beforehand. The valence-band top and the gap of 6.28 eV are HSE06's by our DFT code for the crystal's own cell, whose atoms were relaxed likewise, but on a k-mesh and with its symmetry kept. That widened the gap by 0.03 eV.", "At each structure's end our DFT code searched for a lower electronic state, with the net spin free. The atoms were held in that search, so it can miss a state that is lower only once they have moved. For the states that count it found none more than 0.03 eV lower.", "With r²SCAN, VASP also relaxed the states that are stable or nearly so in a larger supercell, of 160 atoms whose images lie 12.0 Å apart, and corrected them likewise. That changed their energies by −0.01 eV at +1, +0.01 eV at 0 and −0.05 eV at −1. HSE06 wasn't run in that cell, and its energies at those charges are given the same changes. Any other charge takes the change of the nearest one that was repeated without a trapped carrier. Where its own hole is spread and not trapped, that state takes the change of the one without it.", "As the Fermi level rises through the gap, the defect's charge goes from +1 to 0, then −1. (+1/0) lies 2.63 eV above the valence-band top and 3.65 eV below the conduction-band bottom. (0/−1) lies 2.68 eV above the valence-band top and 3.61 eV below the conduction-band bottom.", "Counting from the valence-band top, the study from r²SCAN's energies, in HSE06's gap of 6.25 eV on r²SCAN's structure, has (+1/0) unsettled at 2.59 eV; (0/−1) at 2.87 eV. That study's energy at a charge of 0 isn't plain r²SCAN's, whose self-interaction tends to spread a carrier. The trapped hole's energy is taken from its orbital, as calculated in the same structure without that carrier.", "At a charge of +1, it has 8 O at 2.22 to 2.43 Å, where Y had 8 O at 2.30 to 2.44 Å. At a charge of 0, with one unpaired electron and 31% of the atoms' spin on one Pb, it has 8 O at 2.35 to 2.51 Å, where Y had 8 O at 2.30 to 2.44 Å. At a charge of −1, it has 8 O at 2.47 to 2.59 Å and 2 Al at 3.01 Å, where Y had 8 O at 2.30 to 2.44 Å and 2 Al at 3.00 Å.", "The defect's own relaxation in HSE06 gained 0.02 eV at +1, 0.01 eV at 0 and 0.00 eV at −1. With self-interaction taken out, the study in r²SCAN traps a hole 2.87 eV from the valence-band top, at a charge of 0. Methods can differ by half an eV or more on such a carrier, even on one structure.", "At a charge of 0 the defect can capture an electron from the conduction-band bottom, which frees 3.61 eV. The atoms then move, by 1.4 amu^½ Å in mass-weighted distance, and give 1.11 eV to phonons, so the emission peaks at 2.50 eV. Of that relaxation, 0.42 eV is the correction for the cell's size, mostly for the ions' polarisation beyond it. The motion and its forces are only those within the cell. By the forces that set off that motion, the phonons' mean energy is 70 meV, and so the Huang–Rhys factor is 16. That makes the band 0.66 eV wide at half its height in the cold, and 0.70 eV at 300 K. The two states' parabolas cross 1.4 eV up, which is the classical barrier to capture without light. Any error in HSE06's gap passes into these energies. Stiff modes rule the phonons' mean energy, so the Huang–Rhys factor is a lower bound. This hybrid's light, as it's calculated here, wasn't checked against measurement.", "The charge 0 is stable by only 0.03 eV, which is within this method's error, so it may not be stable at all. HSE06 often makes so wide a gap too narrow, by a few tenths of an eV or, in the widest, by over 2 eV, so levels may lie further from one edge or both than is given, and one just inside the true gap may be missed."], "on DD-RSH-CAM": ["Our DFT code then relaxed the perfect cell and four of the defect's structures in DD-RSH-CAM, on the same lattice. The perfect cell's atoms moved by up to 0.02 Å, which gained 0.08 eV, and the defect's structures were given the same moves beforehand. The valence-band top and the gap of 8.08 eV are DD-RSH-CAM's by our DFT code for the crystal's own cell, whose atoms were relaxed likewise, but on a k-mesh and with its symmetry kept. That widened the gap by 0.01 eV. DD-RSH-CAM's share of exact exchange falls from 100% at short range to 29% at long range, which is the inverse of the crystal's electronic permittivity, and is half way between at 0.3 Å.", "At each structure's end our DFT code searched for a lower electronic state, with the net spin free. The atoms were held in that search, so it can miss a state that is lower only once they have moved. For the states that count it found none more than 0.03 eV lower.", "With r²SCAN, VASP also relaxed the states that are stable or nearly so in a larger supercell, of 160 atoms whose images lie 12.0 Å apart, and corrected them likewise. That changed their energies by −0.01 eV at +1, +0.01 eV at 0 and −0.05 eV at −1. DD-RSH-CAM wasn't run in that cell, and its energies at those charges are given the same changes. Any other charge takes the change of the nearest one that was repeated without a trapped carrier. Where its own hole is spread and not trapped, that state takes the change of the one without it.", "As the Fermi level rises through the gap, the defect's charge goes from +1 to −1. (+1/−1) lies 3.82 eV above the valence-band top and 4.26 eV below the conduction-band bottom. It takes more than one electron at once, but there the charge 0 lies 0.01 eV higher, so near that a negative U isn't shown.", "Counting from the valence-band top, the study from r²SCAN's energies, in HSE06's gap of 6.3 eV, has (+1/0) unsettled at 2.59 eV; (0/−1) at 2.87 eV. That puts (0/−1) 3.39 eV below HSE06's conduction-band bottom. That study's energy at a charge of 0 isn't plain r²SCAN's, whose self-interaction tends to spread a carrier. The trapped hole's energy is taken from its orbital, as calculated in the same structure without that carrier.", "At a charge of +1, it has 8 O at 2.19 to 2.45 Å, where Y had 8 O at 2.30 to 2.46 Å. At a charge of −1, it has 8 O at 2.47 to 2.60 Å, where Y had 8 O at 2.30 to 2.46 Å.", "The defect's own relaxation in DD-RSH-CAM gained 0.05 eV at +1, 0.03 eV at 0 and 0.01 eV at −1. With self-interaction taken out, the study in r²SCAN traps a hole 2.87 eV from the valence-band top, at a charge of 0. Methods can differ by half an eV or more on such a carrier, even on one structure.", "The following capture's numbers are only for information, and aren't settled, since one of its two states isn't counted as stable. At a charge of +1 the defect can capture an electron from the conduction-band bottom, which frees 4.24 eV. The atoms then move, by 1.6 amu^½ Å in mass-weighted distance, and give 1.40 eV to phonons, so the emission peaks at 2.84 eV. Of that relaxation, 0.43 eV is the correction for the cell's size, mostly for the ions' polarisation beyond it. The motion and its forces are only those within the cell. By the forces that set off that motion, the phonons' mean energy is 74 meV, and so the Huang–Rhys factor is 19. That makes the band 0.76 eV wide at half its height in the cold, and 0.80 eV at 300 K. The two states' parabolas cross 1.4 eV up, which is the classical barrier to capture without light. Any error in DD-RSH-CAM's gap passes into these energies. This capture is at the level (+1/0), 3.83 eV above the valence-band top and 4.24 eV below the conduction-band bottom. That isn't among the levels above, since the state at a charge of 0 misses being stable by 0.01 eV where it comes nearest. In that state, with one unpaired electron and 32% of the atoms' spin on one Pb, it has 8 O at 2.33 to 2.53 Å, where Y had 8 O at 2.30 to 2.46 Å.", "In our tests on oxides of Zn, Cd or main-group metals, DD-RSH-CAM's gap was usually wider than the measured one, in nine of them by 0.7 eV on average. So this gap may be too wide, and levels may lie nearer one edge or both than is given."]}, "run_times": ["HSE06 single point, with a search for lower states, in our DFT code, 2 runs (80 atoms): 205 to 600 s each on 8 vCPUs (AMD EPYC, Intel Xeon).", "HSE06 relaxation, with a search for lower states, in our DFT code, 5 runs (80 atoms): 130 to 492 s each on 8 vCPUs (AMD EPYC).", "HSE06 band edges of the host in our DFT code (80 atoms): 66 s on 16 vCPUs (AMD EPYC).", "HSE06 relaxation of the host's own cell in our DFT code (80 atoms): 94 s on 8 vCPUs (AMD EPYC).", "HSE06 band edges of the host in our DFT code (80 atoms): 434 s on 8 vCPUs (Intel Xeon).", "DD-RSH-CAM single point, with a search for lower states, in our DFT code, 2 runs (80 atoms): 325 to 410 s each on 8 vCPUs (AMD EPYC).", "DD-RSH-CAM relaxation, with a search for lower states, in our DFT code, 5 runs (80 atoms): 237 to 1,087 s each on 8 vCPUs (AMD EPYC, Intel Xeon).", "DD-RSH-CAM band edges of the host in our DFT code (80 atoms): 80 s on 16 vCPUs (AMD EPYC).", "DD-RSH-CAM relaxation of the host's own cell in our DFT code (80 atoms): 570 s on 8 vCPUs (Intel Xeon).", "DD-RSH-CAM band edges of the host in our DFT code (80 atoms): 540 s on 8 vCPUs (Intel Xeon).", "HSE06 single point of a reference in our DFT code, 2 runs (1 to 2 atoms): 18 to 32 s each on 8 vCPUs (AMD EPYC).", "r²SCAN single point, with a search for lower states, in our DFT code, 4 runs (80 atoms): 41 to 208 s each on 8 vCPUs (AMD EPYC, Intel Xeon).", "r²SCAN single point of a reference in our DFT code, 2 runs (1 to 2 atoms): 4 to 11 s each on 8 vCPUs (AMD EPYC, Intel Xeon)."]}